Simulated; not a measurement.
{"formula": "Mg2RuSn", "space_group": "P6_3/mmc", "property": "Bader charges", "method": {"name": "r²SCAN, with Bader's analysis of the density", "program": "our DFT code", "known_error": "In our tests on over 100 crystals, our DFT code's and VASP's mean charges of an element differed by 0.01 e in the median, and by about 0.3 e at most, in perchlorates, where our DFT code's match a calculation with all the electrons."}, "notes": ["A Bader charge is not an oxidation state: in a salt it's usually smaller, and in an alloy it also counts how the atoms share the space.", "Our own script averages the atoms' charges, and gives any maximum of the density on a bond between two like atoms of a non-metal or metalloid to those atoms.", "Electrons between the atoms, as in an electride, count as an atom's unless the density has a maximum there.", "The values leave out spin–orbit coupling."], "values": {"mean_charges_e": {"Mg": 1.51, "Ru": -2.54, "Sn": -0.47}, "mean_basin_volumes_Å3": {"Mg": 6.9, "Ru": 35.5, "Sn": 28.0}}, "structure": {"cell": {"a": 4.543, "c": 8.645}, "sites": [["Mg", "4f", "1/3", "2/3", 0.5761], ["Ru", "2c", "1/3", "2/3", 0.25], ["Sn", "2b", 0, 0, 0.25]], "relaxed_in": "r²SCAN", "starting_structure": "a calculated one from the Alexandria database"}, "ground_state": {"method": "r²SCAN", "program": "our DFT code", "energy_above_hull_meV_per_atom": 32, "magnetic_order": "none"}, "run_times": {"this_property": ["Our DFT code, r²SCAN single point with Bader charges (8 atoms, 726 k-points): 16 s on 4 vCPUs (AMD EPYC)."]}}